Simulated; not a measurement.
{"formula": "BaPd(IO3)4", "space_group": "P1", "property": "relaxed structure and ground state", "method": {"name": "r²SCAN0", "program": "dft", "in_general": "The crystal is relaxed with density functional theory in a plane-wave PAW code, using r²SCAN0, a hybrid of r²SCAN with a quarter of exact exchange, with spin. DFT starts from a learned potential's guess (PET-MAD or PET-OMat) where that lies near the starting structure, and from the starting structure too where the guess goes far. A few collinear magnetic orders are tried wherever a moment survives, and the relaxation keeps the starting symmetry unless such an order lowers it. All this is at 0 K, for perfectly ordered crystals, without zero-point energy, spin–orbit coupling, a Hubbard U or long-range dispersion forces. Here r²SCAN relaxes each crystal first and searches its magnetic orders. r²SCAN0 then relaxes it again on a coarser k-mesh, and its energy is corrected to the usual mesh by the change that r²SCAN shows between the two. In HSE06, where we tested it, that leaves an error of about 2 meV per atom in an insulator, and up to 20 in a metal. Where both functionals give a crystal no moments and a gap of over 0.15 eV, and r²SCAN shows that the coarser mesh displaces its structure, that is corrected in the same way."}, "structure": {"cell": {"a": 5.807, "b": 7.332, "c": 8.089, "alpha": 105.29, "beta": 94.38, "gamma": 112.51}, "sites": [["Ba", "1a", -0.0023, -0.0001, 0.0015], ["Pd", "1a", 0.2204, 0.9973, 0.4743], ["I", "1a", 0.2997, 0.6922, 0.6907], ["I", "1a", 0.3065, 0.6426, 0.1744], ["I", "1a", 0.6095, 0.3432, 0.8483], ["I", "1a", 0.6799, 0.3096, 0.3435], ["O", "1a", 0.0348, 0.3976, 0.0955], ["O", "1a", 0.0849, 0.7799, 0.5918], ["O", "1a", 0.1161, 0.7904, 0.2356], ["O", "1a", 0.1697, 0.6981, 0.8852], ["O", "1a", 0.2971, 0.2102, 0.7059], ["O", "1a", 0.342, 0.2119, 0.3521], ["O", "1a", 0.4203, 0.6421, 0.3846], ["O", "1a", 0.482, 0.3088, 0.0393], ["O", "1a", 0.5731, 0.9361, 0.7735], ["O", "1a", 0.6291, 0.599, 0.8778], ["O", "1a", 0.6898, 0.0689, 0.2314], ["O", "1a", 0.8065, 0.3413, 0.5627]], "relaxed_in": "r²SCAN0", "starting_structure": "a measured one from the Crystallography Open Database", "before_relaxation": {"space_group": "P1", "cell": {"a": 5.753, "b": 7.33, "c": 8.119, "alpha": 105.49, "beta": 94.39, "gamma": 112.42}, "sites": [["Ba", "1a", 0, 0, 0], ["Pd", "1a", 0.2128, 0.9973, 0.4757], ["I", "1a", 0.2985, 0.6913, 0.6889], ["I", "1a", 0.3077, 0.6441, 0.1756], ["I", "1a", 0.6072, 0.3428, 0.8489], ["I", "1a", 0.6821, 0.307, 0.3455], ["O", "1a", 0.0314, 0.3975, 0.0949], ["O", "1a", 0.0744, 0.7745, 0.5884], ["O", "1a", 0.1074, 0.7906, 0.2329], ["O", "1a", 0.1694, 0.6942, 0.8845], ["O", "1a", 0.2884, 0.212, 0.7066], ["O", "1a", 0.3424, 0.2166, 0.3568], ["O", "1a", 0.4244, 0.6466, 0.3865], ["O", "1a", 0.4844, 0.3097, 0.0453], ["O", "1a", 0.5784, 0.938, 0.7711], ["O", "1a", 0.6264, 0.6029, 0.8772], ["O", "1a", 0.6944, 0.0628, 0.227], ["O", "1a", 0.8134, 0.3406, 0.5641]]}}, "values": {"volume_Å3_per_atom": 16.71, "density_g_per_cm3": 5.21, "formation_energy_eV_per_atom": -0.661, "band_gap_eV": 5.01, "least_direct_gap_eV": 5.06, "magnetic_order": "none"}, "measured": ["Measured at an unlisted temperature: a = 5.753 Å, b = 7.330 Å, c = 8.119 Å, α = 105.49°, β = 94.39° and γ = 112.42° (Sun et al., Inorganic Chemistry, 2010; COD 4316840). The relaxed volume is 0.7% larger. In the measured cell, the relaxed fractional coordinates put every atom within 0.07 Å of its measured place."], "notes_on_the_results": {"notes": ["Relaxed BaPd(IO₃)₄: space group P1, 18 atoms in the primitive cell, 16.71 Å³ per atom, 5.21 g/cm³", "Neighbours: Ba has 10 O (8 at 2.73 to 2.98 and 2 at 3.41 to 3.45 Å) [2 more O at 4.06 to 4.08 Å]. Pd has 4 O (2 at 1.99, 1 at 2.00 and 1 at 2.01 Å) [PdO₄ square, angles 85 to 94°]. I1, I2, I3 and I4 have 3 O at 1.78 to 1.83 Å [IO₃ trigonal pyramid]. O1, O4, O8, O9, O10 and O11 have 1 I at 1.78 to 1.80 Å and 1 Ba at 2.73 to 2.79 Å. O2 and O5 have 1 I at 1.82 to 1.83 Å, 1 Pd at 1.99 to 2.00 Å (I–O–Pd 120 to 123°) and 1 Ba at 3.41 to 3.45 Å. O3 and O6 have 1 I at 1.83 Å, 1 Pd at 1.99 to 2.01 Å (I–O–Pd 115 to 118°) and 1 Ba at 2.93 to 2.98 Å. O7 and O12 have 1 I at 1.78 to 1.79 Å. The shortest Ba–Pd distance is 3.95 Å.", "Formation energy: −0.661 eV per atom, from bcc Ba (space group Im-3m), fcc Pd (space group Fm-3m, ferromagnetic in the lowest state that our search found in r²SCAN0, unlike the real metal), solid I₂ (space group Cmce) and O₂ molecules.", "Magnetism: no moments.", "r²SCAN had relaxed the crystal to 16.90 Å³ per atom.", "Band gap (r²SCAN0): 5.01 eV, indirect, from the zone-boundary point k = (0, 0, 0.5) to the zone-boundary point k = (0.5, 0, −0.5). The least direct gap is 5.06 eV, at the zone-boundary point k = (0.5, 0, −0.5). On this structure r²SCAN's gap is 2.41 eV, and its least direct gap is 2.48 eV. Here k is in the reciprocal axes of the conventional cell."]}, "run_times": {"this_calculation": ["r²SCAN single point, 3 runs (18 atoms): from 10 s (36 k-points, spin-polarised) to 23 s (140 k-points) on 16 vCPUs, summing to 50 s.", "r²SCAN single point (18 atoms, 24 k-points): 16 s on 4 vCPUs (Intel Xeon).", "r²SCAN relaxation (18 atoms, 36 k-points, 8 steps): 14 s on 16 vCPUs (AMD EPYC).", "r²SCAN0 relaxation (18 atoms, 24 k-points, 10 steps): 2.2 min on 16 vCPUs (AMD EPYC).", "r²SCAN single point with band energies, 3 runs (18 atoms, 36 k-points): from 12 s (bands at 30 k-points) to 22 s (bands at 45 k-points) on 16 vCPUs, summing to 50 s.", "r²SCAN0 single point with band energies (18 atoms, 36 k-points, bands at 3 k-points): 47 s on 16 vCPUs (AMD EPYC).", "Together these used 79 vCPU-minutes."]}}